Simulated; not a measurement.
{"title": "Dissociative adsorption, on bare Ir(111): H₂ dissociates at a bond to H", "sort": "dissociative adsorption", "process": "Steps of this sort occur in chemical vapour and atomic layer deposition. These molecules and this surface are one of many combinations that were calculated for comparison, and need not be a working process.", "equation": "H₂ → H* + H*", "notation": "A star marks what is bound to the surface.", "surface": "bare Ir(111)", "molecules": ["H₂, hydrogen"], "series": [{"series": "on several surfaces: H₂ dissociates at a bond to H", "what_changes": "the surface", "here": "bare Ir(111)"}, {"series": "on bare Ir(111): HY dissociates at a bond to H", "what_changes": "the molecule HY", "here": "H₂"}], "method": {"slab": "The slab was cut from the bulk crystal, with 4 atomic layers. The lowest 2 are held at the bulk's places. The cell has r²SCAN+rVV10's own lattice constants. For this record DFT relaxed all but the 32 held atoms of the slab's 64 (Ir₆₄), in a periodic cell of 10.84 by 10.84 Å at 120° (1.02 nm²) that is 22.5 Å high.", "dft": "Plane-wave PAW DFT in our DFT code, with a cutoff of 570 eV (around which the plane waves fade out), a 3×3 mesh of k-points shifted from Γ by 0.5 and 0.5 of a step, Gaussian smearing of 0.2 eV and a dipole correction. Each gas is one molecule in a box, at the same cutoff. Structures were converged on r²SCAN+rVV10's own forces, to 0.03 eV/Å unless a doubt says otherwise, by our optimiser, in which a learned potential only chooses the next point. Each energy is then a single point with a search for lower electronic states, magnetic ones included. The values in rev-vdW-DF2 and RPBE are such single points on r²SCAN+rVV10's structures, and not those methods' own minima or saddles. RPBE has no dispersion term, so can put a state that dispersion binds, as it does a large adsorbed molecule, far too high.", "search": "Paths were searched with the potential PET-MAD (PET-MAD-S 1.6, learned from r²SCAN without spin), with D3(BJ) added. From 2 choices of reacting atoms it relaxed 195 poses with the bonds half made, tried to climb from 9 of them to saddles, and drove the bonds from 20 other starts, and found 22 paths, repeats included. The choices were of these sorts: over one Ir atom; with the molecule's H brought to an Ir atom bonded to nine Ir, and its H to an Ir atom bonded to nine Ir. A second learned potential made 124 further searches for saddles and relaxed 200 poses of the adsorbed gas. 4 of the lowest paths were then tried in DFT. The record gives one that runs downhill from the gas if there is one, and otherwise the lowest, preferring those without side reactions. A lower path, or another reaction altogether, may exist. Any barrier between the gas and the path's start wasn't searched for in DFT.", "zero_point_terms": "They are harmonic, from the vibrations of 4 atoms at and around the reacting bonds, with all the others held. Each is for r²SCAN+rVV10's own states, and needn't suit a method whose value is between others."}, "known_errors": ["This sort of step missed our check against measurements. Against 10 barriers from the gas to the dissociation of H₂, CH₄ and NH₃ on elemental metals, derived from experiments, r²SCAN+rVV10 was off by 0.34 eV on average (55% of their mean size), and too low in 9. Of 24 differences over 0.3 eV between those cases, r²SCAN+rVV10 had the right sign in 24, and was off by 0.26 eV (35%) on average. Most of the references are for a rigid face, where ours relaxes. That of H₂ on Ru is on the way in from the gas, where ours is a later saddle. No precursor was checked.", "In 97 random steps of this kind, searched with one potential, a second search with twice the tries found a path more than 0.1 eV lower, or one with no barrier, in 16, where barriers averaged 0.9 eV. Three slower ones hadn't ended, and neither search can find a mechanism that wasn't among its routes.", "On our structures, mostly of non-metals, VASP's single points repeated 133 of r²SCAN+rVV10's barriers to 0.008 eV on average (1% of their mean size), and 159 reaction energies to 0.012 eV (1%). A finer k-mesh moved such values by under 0.01 eV on average (under 1%), and by 0.17 eV at most.", "Energies are electronic ones, extrapolated to no smearing, with no zero-point, thermal or entropy terms and no spin–orbit coupling. They hold for this slab and coverage, and the slab's size wasn't varied for this case."], "reacting_bonds": {"site_and_mechanism": "with the molecule's H brought to an Ir atom bonded to nine Ir, and its H to an Ir atom bonded to nine Ir (as the search began, since a pair that it drew together doesn't meet on the path)", "bonds_to_break": ["H66–H65"], "pairs_that_the_search_drew_together": ["H66–Ir52", "H65–Ir51"]}, "outcome": "No barrier was found along this path. DFT followed it downhill to the reacted state. It starts 0.05 eV below the reactants apart, with the gas's nearest atom 3.1 Å from one of the surface's. That took a rough scan of the bonds' lengths out of a shallow minimum, which rose by no more than 0.02 eV.", "values": [{"quantity": "barrier from the path's start to its end", "definition": "No saddle was found, in r²SCAN+rVV10. The other methods didn't test that.", "eV": {"r²SCAN+rVV10": 0.0}}, {"quantity": "adsorption energy", "definition": "The energy of the path's start less that of the reactants apart. It's negative where the gas binds, before it reacts. Only places near the reacting sites were searched.", "eV": {"r²SCAN+rVV10": -0.05, "rev-vdW-DF2": -0.04, "RPBE": 0.03}, "agreement": "The slab's 2 methods with dispersion agree on the sign, and span 0.01 eV.", "zero_point_term_to_add_eV": {"r²SCAN+rVV10": 0.03}}, {"quantity": "reaction energy", "definition": "The energy of the path's end less that of the reactants apart. It's negative where the step releases energy. The product is the minimum in which this path ends, and may not be the lowest.", "eV": {"r²SCAN+rVV10": -0.95, "rev-vdW-DF2": -0.72, "RPBE": -0.47}, "agreement": "The slab's 2 methods with dispersion agree on the sign, and span 0.23 eV, or 24% of r²SCAN+rVV10's value. RPBE, without dispersion, has the same sign as r²SCAN+rVV10.", "zero_point_term_to_add_eV": {"r²SCAN+rVV10": 0.07}}, {"quantity": "reaction energy to the lowest product found", "definition": "The same equation's energy, to the lowest product of a separate search over sites and conformers, which a learned potential proposed and DFT relaxed. No path to that product was calculated. This case's series take this value. Its route or site, before it relaxed: with the molecule's H brought to an Ir atom bonded to nine Ir, and its H to an Ir atom bonded to nine Ir. In it H65 is bonded to Ir63; H66 is bonded to Ir52.", "eV": {"r²SCAN+rVV10": -1.07, "rev-vdW-DF2": -0.85, "RPBE": -0.6}, "agreement": "The slab's 2 methods with dispersion agree on the sign, and span 0.22 eV, or 21% of r²SCAN+rVV10's value. RPBE, without dispersion, has the same sign as r²SCAN+rVV10."}], "states": {"about": "All of these are r²SCAN+rVV10's, unless a key names another method. An atom's number is its place in the cell, and a bonded neighbour is any atom within about 1.3 times the sum of the covalent radii, which at a saddle can be a mere contact. Energies count from the surface before the step, with any arriving gas far away. Stiff vibrations are the harmonic ones above 1300 cm⁻¹, of the atoms around the reacting bonds alone. Where a molecule has no bound empty level, its LUMO is a state of its box. A d band's centre is taken from 10 eV below the Fermi level to 5 eV above. The dipole is the whole cell's, and is positive where its positive end is on top.", "in_order": [{"state": "the surface before the step", "is": "a minimum", "bonded_neighbours_Å": {"Ir51": "9 Ir at 2.68 to 2.71", "Ir52": "9 Ir at 2.68 to 2.71"}, "bader_charges_e": {"Ir51": -0.07, "Ir52": -0.07}, "work_function_eV": 5.63, "d_band_centres_from_the_fermi_level_eV": {"Ir51": -2.39, "Ir52": -2.39}, "dipole_e_Å": 0.01}, {"state": "the arriving gas", "is": "a molecule of H₂", "lengths_Å": {"H66–H65": 0.74}, "stiff_vibrations_per_cm": [4432], "bonded_neighbours_Å": {"H65": "H66 0.74", "H66": "H65 0.74"}, "bader_charges_e": {"H65": 0.0, "H66": 0.0}, "homo_lumo_gap_eV": {"r²SCAN+rVV10": 10.91}}, {"state": "the path's start", "is": "a minimum", "energy_eV": -0.05, "lengths_Å": {"H66–H65": 0.74, "H66–Ir52": 3.11, "H65–Ir51": 4.54}, "stiff_vibrations_per_cm": [4370], "bonded_neighbours_Å": {"Ir51": "9 Ir at 2.68 to 2.71", "Ir52": "9 Ir at 2.68 to 2.71", "H65": "H66 0.74", "H66": "H65 0.74"}, "bader_charges_e": {"Ir51": -0.07, "Ir52": -0.06, "H65": 0.0, "H66": -0.01, "sum over the atoms from the gas": -0.01}, "work_function_eV": 5.59, "dipole_e_Å": 0.03}, {"state": "the path's end", "is": "a minimum", "energy_eV": -0.95, "lengths_Å": {"H66–H65": 1.97, "H66–Ir52": 1.73, "H65–Ir51": 2.98}, "stiff_vibrations_per_cm": [1477, 2199], "bonded_neighbours_Å": {"Ir51": "9 Ir at 2.66 to 2.74", "Ir52": "H65 1.58, H66 1.73, 9 Ir at 2.70 to 2.82", "H65": "Ir52 1.58", "H66": "Ir52 1.73, Ir53 1.82"}, "bader_charges_e": {"Ir51": -0.06, "Ir52": 0.0, "H65": -0.04, "H66": -0.08, "sum over the atoms from the gas": -0.12}, "work_function_eV": 5.53, "dipole_e_Å": 0.07, "other_bonds_since_the_reactants": "Ir52–H65 and Ir53–H66 formed"}]}, "structures": {"about": "Positions in Å of the reacting groups and the atoms that hold them, with the vacuum along +z. The slab is periodic in its plane, so two bonded atoms may be printed a cell apart. The minima and saddles are r²SCAN+rVV10's.", "the path's start": "Ir51 2.71 1.56 12.57; Ir52 1.36 3.91 12.57; Ir53 2.71 6.26 12.57; H65 1.35 3.92 16.21; H66 1.34 4.40 15.64", "the path's end": "Ir51 2.72 1.54 12.57; Ir52 1.34 3.88 12.74; Ir53 2.72 6.28 12.60; H65 1.09 3.40 14.23; H66 1.95 5.12 13.78"}, "run_times": ["search for the step's paths with the learned potential PET-MAD and D3(BJ) (66 atoms): 916 s on 16 vCPUs (Intel Xeon).", "first guesses at the step's saddles with the learned potential PET-MAD and D3(BJ) (66 atoms): 113 s on 16 vCPUs (Intel Xeon).", "searches for saddles and their ends with a learned potential, and not DFT, 3 runs (66 atoms): 6 to 47 s each on one shared H100.", "turning groups about their bonds, with no energies: 2 s on 4 vCPUs (AMD EPYC).", "relaxations with a learned potential, and not DFT, 2 runs (66 atoms): 16 to 32 s each on one shared H100.", "checks of the proposed structures with the learned potential PET-MAD and D3(BJ), 2 runs (66 atoms): 17 to 39 s each on 8 vCPUs (AMD EPYC, Intel Xeon).", "r²SCAN+rVV10 relaxation in our DFT code, with the learned potential PET-MAD choosing the steps, 7 runs (64 to 66 atoms): 104 to 826 s each on 16 vCPUs (AMD EPYC, Intel Xeon).", "r²SCAN+rVV10 single point in our DFT code, with a search for lower electronic states, 9 runs (64 to 66 atoms): 474 to 1,359 s each on 16 vCPUs (AMD EPYC, AMD EPYC 9755).", "r²SCAN+rVV10 relaxation of a molecule in our DFT code, with the learned potential PET-MAD choosing the steps (2 atoms): 12 s on 8 vCPUs (AMD EPYC).", "r²SCAN+rVV10 single point of a molecule in our DFT code, with a search for lower electronic states (2 atoms): 16 s on 8 vCPUs (AMD EPYC).", "r²SCAN+rVV10 search for saddles and their ends in our DFT code, with the learned potential PET-MAD choosing the steps (66 atoms): 3,673 s on 16 vCPUs (AMD EPYC).", "search for the lowest product with the learned potential PET-MAD and D3(BJ) (66 atoms): 256 s on 16 vCPUs (AMD EPYC).", "rev-vdW-DF2 single point in our DFT code, with a search for lower electronic states, 2 runs (64 to 66 atoms): 271 to 617 s each on 16 vCPUs (AMD EPYC, Intel Xeon).", "RPBE single point in our DFT code, with a search for lower electronic states, 2 runs (64 to 66 atoms): 301 to 750 s each on 16 vCPUs (AMD EPYC, Intel Xeon).", "rev-vdW-DF2 single point of a molecule in our DFT code, with a search for lower electronic states (2 atoms): 9 s on 8 vCPUs (AMD EPYC).", "RPBE single point of a molecule in our DFT code, with a search for lower electronic states (2 atoms): 6 s on 8 vCPUs (AMD EPYC).", "rev-vdW-DF2 single points on 2 structures in our DFT code, with a search for lower electronic states (66 atoms): 653 s on 16 vCPUs (AMD EPYC).", "RPBE single points on 2 structures in our DFT code, with a search for lower electronic states (66 atoms): 1,751 s on 16 vCPUs (Intel Xeon).", "r²SCAN+rVV10 force constants by finite differences in our DFT code, 3 runs (64 to 66 atoms): 375 to 1,553 s each on 16 vCPUs (AMD EPYC, Intel Xeon).", "r²SCAN+rVV10 force constants by finite differences in our DFT code (2 atoms): 24 s on 8 vCPUs (AMD EPYC)."]}